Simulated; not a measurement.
{"formula": "NiCu", "space_group": "Cmmm", "property": "optical response and colour of a metal", "method": {"name": "r²SCAN", "program": "dft", "known_error": "In our tests on 21 metals, its reflectance near 633 nm missed the measured one by 4 percentage points in the median, but by 19 to 28 in copper, TiN and AuAl₂, and in an earlier test by 38 in VN."}, "notes": ["The spectrum is that of independent particles, without local fields or spin–orbit coupling. The free electrons' damping isn't calculated, but taken as 0.1 eV. The transitions between bands are smeared by 0.1 eV, and their lifetimes, which would smooth peaks and dips, are left out.", "A reflectance is a flat surface's at normal incidence, and the colour is that of its mirror reflection in daylight. They and ε are means over polarisations. The film is free-standing and has that mean ε, and the sunlight is AM1.5G. The sphere is far smaller than the wavelength, and a value for a range is a mean over photon energy.", "r²SCAN puts the filled d bands of Cu too high, so any transitions from them begin too low, in a true metal by some tenths of an eV. These are the figures of the magnetic order that is given, and can change much with that order. The plasma energy and colour can be far off if the moments are false.", "The lowest plasmon is taken as the first energy at which ε₁ rises through zero with an ε₂ under 2, or under 5 if that zero is sharp."], "caution": "The crystal's structure or ground state is in some doubt; see the notes after the results.", "structure": {"cell": {"a": 2.586, "b": 4.109, "c": 4.123}, "sites": [["Ni", "2a", 0, 0, 0], ["Cu", "2c", 0.5, 0, 0.5]], "relaxed_in": "r²SCAN", "starting_structure": "a calculated one from the Materials Project"}, "values": {"unscreened_plasma_energy_of_free_electrons_eV": 5.71, "least_unscreened_plasma_energy_over_polarisations_eV": 5.36, "polarisation_of_plasmon_and_onset": "none, as they are those of the mean ε", "lowest_plasmon_eV": null, "interband_onset_eV": null, "reflectance_percent": {"450 nm": 59, "550 nm": 64, "633 nm": 67, "650 nm": 67}, "permittivity_at_633_nm": {"ε1": -11, "ε2": 19}, "interband_ε2": {"0.5 eV": 74, "0.75 eV": 50, "1 eV": 33, "1.25 eV": 28, "1.5 eV": 24, "2 eV": 18, "3 eV": 9.6, "5 eV": 5.9}, "plasmonic_quality_−ε1/ε2_at_633_nm": 0.6, "colour_CIELAB": {"L*": 84, "a*": 0, "b*": 5, "C*": 5}, "sunlight_absorbed_by_an_opaque_piece_percent": 31, "daylight_through_a_10_nm_film_percent": 26, "width_of_hyperbolic_range_eV": 0.0, "absorption_of_a_small_sphere_in_water_um2_per_um3": {"400 to 700 nm": 19, "700 to 1350 nm": 4.3}, "mean_interband_ε2_from_800_to_2500_nm": 39}, "ground_state": {"method": "r²SCAN", "program": "dft", "energy_above_hull_meV_per_atom": 93, "magnetic_order": "antiferromagnetic", "kind_of_order_is_decided_in_this_method": false}, "notes_on_the_results": {"notes": ["The free electrons' plasma energy is 5.71 eV (5.9 along a, 5.9 along b and 5.4 along c). The mean ε₁ first rises through zero at 4.70 eV, but with an ε₂ of 4.2 that is too damped to count as a plasmon. With such a loss a zero counts only if its width is under a fifth of its energy, and this one's width is 1.33 eV. The mean ε has no plasmon up to 24 eV.", "Up to 8 eV, the mean ε₂ of the transitions between bands has a local peak of 8.5 at 5.4 eV. It is already over 1 at 0.3 eV, the lowest energy that is looked at, so no onset is given.", "Between 0.5 and 5 eV, a small sphere of it in water absorbs with its most prominent peak at 4.37 eV, where its cross-section for each volume is 83 μm² per μm³ and ε is −2.2 + 5.0i for the polarisation that absorbs most. The sphere's plasmon needs ε₁ near −3.5 and a small ε₂.", "From 4.60 eV to 4.82 eV, ε₁ is negative for one polarisation and positive for another, and that is the widest of several such stretches. But to count as hyperbolic it has to be larger in size than ε₂ in both, and no such range is 0.05 eV wide. Within that stretch it comes nearest at 4.71 eV, where ε is −0.74 + 4.3i along a, 0.15 + 4.3i along b and 0.74 + 4.1i along c.", "The remaining notes are on the crystal's structure and ground state.", "Another structure of this formula, one from the Materials Project in space group R-3m, lies 53 meV per atom below the crystal.", "The magnetic order is undecided, since the lowest states are too close to rank with confidence. DFT often gives a metal weak moments that the real one lacks, so this one's may not be real."]}, "run_times": {"this_property": ["r²SCAN single point with independent-particle optics (4 atoms, 5,488 k-points, 66 bands, k·p interpolation between the k-points, spin-polarised): 2.6 min on 16 vCPUs (AMD EPYC)."]}}